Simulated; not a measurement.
{"formula": "C14H14BrNO5", "space_group": "P2_1", "property": "electric field gradients and quadrupole couplings", "method": {"name": "r²SCAN+rVV10", "program": "dft", "known_error": "In our tests on 74 crystals, 83 quadrupole couplings of various elements lay typically 10% from the measured ones, and within 25% four times in five, though small ones can be far off."}, "notes": ["The gradients are for atoms at rest. Vzz is the tensor's principal value of largest size. A coupling is the size of eQVzz/h, for the isotope's tabulated quadrupole moment Q (Stone, IAEA, INDC(NDS)-0833, 2021). A site's number counts its element's sites in the structure's order.", "Our tests had no ²H, and no ¹⁴N in a molecule. Where water or a CH₃, NH₃ or NH₄ group turns, a measured coupling is an average, and can be far smaller."], "caution": "Some of these results are doubtful; see the notes after them.", "structure": {"cell": {"a": 9.898, "b": 6.979, "c": 11.004, "beta": 116.38}, "sites": [["C", "2a", 0.0278, 0.0076, 0.2161], ["C", "2a", 0.0193, 0.5814, 0.5938], ["C", "2a", 0.0477, 0.5, 0.0549], ["C", "2a", 0.1031, 0.9866, 0.0381], ["C", "2a", 0.1238, 0.5135, 0.8762], ["C", "2a", 0.1411, 0.9925, 0.1754], ["C", "2a", 0.1611, 0.513, 0.0141], ["C", "2a", 0.1722, 0.6537, 0.6938], ["C", "2a", 0.2383, 0.5276, 0.8217], ["C", "2a", 0.2776, 0.3315, 0.7823], ["C", "2a", 0.2804, 0.6722, 0.6302], ["C", "2a", 0.326, 0.4769, 0.5997], ["C", "2a", 0.3957, 0.3448, 0.7239], ["C", "2a", 0.4278, 0.1506, 0.6805], ["H", "2a", 0.1506, 0.7959, 0.7241], ["H", "2a", 0.1904, 0.9706, 0.0053], ["H", "2a", 0.1776, 0.2586, 0.7071], ["H", "2a", 0.2286, 0.7579, 0.5379], ["H", "2a", 0.2581, 0.9839, 0.2498], ["H", "2a", 0.2276, 0.4038, 0.5221], ["H", "2a", 0.278, 0.5251, 0.0879], ["H", "2a", 0.3403, 0.596, 0.8974], ["H", "2a", 0.3243, 0.0851, 0.6056], ["H", "2a", 0.3797, 0.7506, 0.7015], ["H", "2a", 0.4086, 0.4915, 0.5594], ["H", "2a", 0.4733, 0.0349, 0.1388], ["H", "2a", 0.48, 0.054, 0.7668], ["H", "2a", 0.5063, 0.1707, 0.6364], ["O", "2a", 0.0289, 0.0838, 0.5281], ["O", "2a", 0.0733, 0.0118, 0.3549], ["O", "2a", 0.3116, 0.0267, 0.8759], ["O", "2a", 0.4143, 0.2624, 0.0141], ["O", "2a", 0.4641, 0.913, 0.177], ["N", "2a", 0.3374, 0.1973, 0.8999], ["Br", "2a", 0.0993, 0.5059, 0.2432]], "relaxed_in": "r²SCAN+rVV10", "starting_structure": "a measured one from the Crystallography Open Database"}, "values": {"sites": {"C1": {"Vzz_1e21_V_per_m2": -3.7, "asymmetry": 0.75}, "C2": {"Vzz_1e21_V_per_m2": -4.04, "asymmetry": 0.73}, "C3": {"Vzz_1e21_V_per_m2": -3.28, "asymmetry": 0.82}, "C4": {"Vzz_1e21_V_per_m2": 2.76, "asymmetry": 0.25}, "C5": {"Vzz_1e21_V_per_m2": 1.76, "asymmetry": 0.45}, "C6": {"Vzz_1e21_V_per_m2": 2.47, "asymmetry": 0.17}, "C7": {"Vzz_1e21_V_per_m2": 2.43, "asymmetry": 0.13}, "C8": {"Vzz_1e21_V_per_m2": -1.1, "asymmetry": 0.94}, "C9": {"Vzz_1e21_V_per_m2": -0.98, "asymmetry": 0.77}, "C10": {"Vzz_1e21_V_per_m2": 3.84, "asymmetry": 0.31}, "C11": {"Vzz_1e21_V_per_m2": 0.93, "asymmetry": 0.87}, "C12": {"Vzz_1e21_V_per_m2": 0.61, "asymmetry": 0.94}, "C13": {"Vzz_1e21_V_per_m2": 2.95, "asymmetry": 0.69}, "C14": {"Vzz_1e21_V_per_m2": 0.86, "asymmetry": 0.31}, "H1": {"Vzz_1e21_V_per_m2": 2.56, "asymmetry": 0.01, "isotope": "2H", "quadrupole_coupling_size_MHz": 0.177, "highest_NQR_line_MHz": 0.133}, "H2": {"Vzz_1e21_V_per_m2": 2.84, "asymmetry": 0.05, "isotope": "2H", "quadrupole_coupling_size_MHz": 0.196, "highest_NQR_line_MHz": 0.15}, "H3": {"Vzz_1e21_V_per_m2": 2.49, "asymmetry": 0.07, "isotope": "2H", "quadrupole_coupling_size_MHz": 0.172, "highest_NQR_line_MHz": 0.132}, "H4": {"Vzz_1e21_V_per_m2": 2.73, "asymmetry": 0.03, "isotope": "2H", "quadrupole_coupling_size_MHz": 0.189, "highest_NQR_line_MHz": 0.143}, "H5": {"Vzz_1e21_V_per_m2": 2.89, "asymmetry": 0.05, "isotope": "2H", "quadrupole_coupling_size_MHz": 0.2, "highest_NQR_line_MHz": 0.152}, "H6": {"Vzz_1e21_V_per_m2": 2.71, "asymmetry": 0.02, "isotope": "2H", "quadrupole_coupling_size_MHz": 0.187, "highest_NQR_line_MHz": 0.141}, "H7": {"Vzz_1e21_V_per_m2": 2.91, "asymmetry": 0.08, "isotope": "2H", "quadrupole_coupling_size_MHz": 0.201, "highest_NQR_line_MHz": 0.155}, "H8": {"Vzz_1e21_V_per_m2": 2.64, "asymmetry": 0.04, "isotope": "2H", "quadrupole_coupling_size_MHz": 0.182, "highest_NQR_line_MHz": 0.138}, "H9": {"Vzz_1e21_V_per_m2": 2.77, "asymmetry": 0.04, "isotope": "2H", "quadrupole_coupling_size_MHz": 0.191, "highest_NQR_line_MHz": 0.145}, "H10": {"Vzz_1e21_V_per_m2": 2.73, "asymmetry": 0.01, "isotope": "2H", "quadrupole_coupling_size_MHz": 0.189, "highest_NQR_line_MHz": 0.142}, "H11": {"Vzz_1e21_V_per_m2": 2.75, "asymmetry": 0.03, "isotope": "2H", "quadrupole_coupling_size_MHz": 0.19, "highest_NQR_line_MHz": 0.144}, "H12": {"Vzz_1e21_V_per_m2": 3.9, "asymmetry": 0.14, "isotope": "2H", "quadrupole_coupling_size_MHz": 0.269, "highest_NQR_line_MHz": 0.212}, "H13": {"Vzz_1e21_V_per_m2": 2.81, "asymmetry": 0.04, "isotope": "2H", "quadrupole_coupling_size_MHz": 0.194, "highest_NQR_line_MHz": 0.148}, "H14": {"Vzz_1e21_V_per_m2": 2.8, "asymmetry": 0.04, "isotope": "2H", "quadrupole_coupling_size_MHz": 0.194, "highest_NQR_line_MHz": 0.147}, "O1": {"Vzz_1e21_V_per_m2": -15.2, "asymmetry": 0.08, "isotope": "17O", "quadrupole_coupling_size_MHz": 9.44, "highest_NQR_line_MHz": 2.83}, "O2": {"Vzz_1e21_V_per_m2": 15.3, "asymmetry": 0.29, "isotope": "17O", "quadrupole_coupling_size_MHz": 9.5, "highest_NQR_line_MHz": 2.8}, "O3": {"Vzz_1e21_V_per_m2": -22.8, "asymmetry": 0.55, "isotope": "17O", "quadrupole_coupling_size_MHz": 14.1, "highest_NQR_line_MHz": 4.02}, "O4": {"Vzz_1e21_V_per_m2": -21.2, "asymmetry": 0.68, "isotope": "17O", "quadrupole_coupling_size_MHz": 13.2, "highest_NQR_line_MHz": 3.67}, "O5": {"Vzz_1e21_V_per_m2": -16.5, "asymmetry": 0.96, "isotope": "17O", "quadrupole_coupling_size_MHz": 10.2, "highest_NQR_line_MHz": 2.73}, "N": {"Vzz_1e21_V_per_m2": -3.19, "asymmetry": 0.1, "isotope": "14N", "quadrupole_coupling_size_MHz": 1.57, "highest_NQR_line_MHz": 1.22}, "Br": {"Vzz_1e21_V_per_m2": 74.2, "asymmetry": 0.05, "Vzz_axis": "towards a neighbouring C", "isotope": "79Br", "quadrupole_coupling_size_MHz": 554, "highest_NQR_line_MHz": 277}}}, "ground_state": {"method": "r²SCAN+rVV10", "program": "dft", "energy_above_hull_meV_per_atom": 320, "magnetic_order": "none"}, "notes_on_the_results": {"notes": ["Among the atoms of Br, Vzz lies along 2 different directions.", "By Löwdin's projections, Br's p orbital along the axis of Vzz holds 1.20 electrons, and the two across it 1.95 each on average. These counts move charge from anions to cations, so they compare only between sites with like neighbours, and to about 0.03 electron. In our tests such counts followed large changes of a gradient, but not always those of about 10%.", "Where the asymmetry is near 1, Vzz's sign and axis say little.", "The remaining notes are on the crystal's structure and ground state.", "In our tests on crystals of molecules, so narrow a gap in r²SCAN+rVV10 was typically 25 to 40% narrower than HSE06's, which may itself be too narrow."]}, "run_times": {"this_property": ["r²SCAN+rVV10 single point with electric field gradients (70 atoms, 60 k-points): 53 s on 16 vCPUs (Intel Xeon).", "r²SCAN+rVV10 single point (70 atoms, 60 k-points): 78 s on 16 vCPUs (Intel Xeon).", "Together these used 35 vCPU-minutes."]}}